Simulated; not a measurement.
{"property": "adsorption energy", "adsorbate": "MeSH", "adsorbate_name": "methanethiol", "adsorbate_formula": "CH4S", "surface": "bare β-Mo₂N(001)", "series": ["Adsorption of H2S and the thiols, RSH, on bare β-Mo₂N(001), changing the group R", "Adsorption of MeSH on the bare (100) faces of cubic nitrides and carbides, changing the compound"], "definition": "The energy of the slab with one adsorbate, less those of the relaxed clean slab and the free adsorbate, so that a negative one means binding. It has no zero-point, thermal or spin–orbit term.", "method": "Plane-wave PAW DFT, with a dipole correction and Gaussian smearing of 0.2 eV, extrapolated to none. r²SCAN+rVV10 relaxed the slabs at a cutoff of 570 eV with a shifted 2×2 mesh, and their energies are single points with a Γ-centred 3×3 mesh. rev-vdW-DF2, vdW-DF2 and RPBE each relaxed the lowest structure and its references again, with no search of its own (so a looser form may be lower in it) and with the slab scaled to its own lattice, at 510 eV (570 for vdW-DF2). The free adsorbate is in a box, at Γ with 0.01 eV of smearing. The DFT code's cutoffs are the middle of a smooth edge, and its single points have its search for lower electronic states. The slab's runs have no spin, though r²SCAN+rVV10 would lower the clean one's free energy at this smearing by 0.04 eV by making it magnetic, which is probably an artefact.", "slab": "The slab was cut from the bulk crystal, with 4 atomic layers. The lowest 2 are held at the bulk's places. The best arrangements from annealing with the learned potential PET-MAD-S were at most 0.01 eV lower in DFT. Its cell has 64 Mo and 32 N, and one adsorbate on one side, which is 0.69 per nm².", "search": "The learned potential PET-MAD with D3 and another learned potential proposed poses from 208 starts and 48 further moves. DFT took a few steps in 12 trials, and went on to relax 6. The search was for the whole molecule, and didn't look for its reactions, whose products may lie much lower. Starts were put in contact, so a barrier may lie between the gas and a structure here.", "known_errors": "Against 5 measured energies of small molecules on RuO₂, IrO₂ and TiN, r²SCAN+rVV10 failed our check. It missed them by 0.47 eV on average (41% of their mean), mostly binding too strongly. The other methods' errors in the energies were 31% in rev-vdW-DF2, 17% in vdW-DF2 and 36% in RPBE. None of those adsorbates had S. Against the RPA on its own structures, on Cu, Ru, Mo and TiN, r²SCAN+rVV10 bound molecules more strongly by 0.42 eV on average (44%, in 38 cases), and atoms and radicals by 0.45 eV (12%, in 17). rev-vdW-DF2 did so by 21% and 13%. In 70 random cases, two searches that were at least as thorough as this one differed by over 0.05 eV in five (by up to 1.2 eV, or about 50%), and in a sixth only one of them found a minimum with the molecule whole. So a lower structure is missed in a few per cent or more. In 25 cases, 1.3 to 2 times the area moved the energy by 0.02 eV on average (1%), and 0.19 at most. On ten metallic faces two more held layers moved CO's and O's energies by 0.06 eV on average (2%), and by 0.13 at most.", "notes": ["The energies here count from a higher, metastable form."], "adsorption_energy_eV": {"r²SCAN+rVV10": -1.3, "rev-vdW-DF2": -1.21, "vdW-DF2": -0.96, "RPBE": -0.54}, "agreement": "The 4 functionals agree on the sign. They span 0.76 eV, or 58% of r²SCAN+rVV10's value.", "lower_product_from_another_start": {"about": "So in r²SCAN+rVV10 the whole adsorbate is at best metastable. The barrier to this wasn't calculated and may be high, and other products may lie lower.", "binding": "It is split into CH3S (bonded to the surface's Mo) and H (bonded to the surface's Mo). Within the adsorbate 1 S–H bond opened.", "energy_from_the_same_zero_eV": {"r²SCAN+rVV10": -2.84, "rev-vdW-DF2": -2.73, "vdW-DF2": -1.88, "RPBE": -1.8}}, "log10_of_the_desorption_rate_per_s": {"about": "Only an estimate, which takes the binding energy for the barrier. Its prefactor of 1e15 per second is assumed, and could be off by two or three powers of ten. Each 0.1 eV of error in the energy is about another, and r²SCAN+rVV10 mostly binds too strongly, so the true rate is probably higher, and may lie outside the range. A reaction may come first.", "150 °C": {"r²SCAN+rVV10": 0, "range_over_the_functionals": [0, 9]}, "300 °C": {"r²SCAN+rVV10": 4, "range_over_the_functionals": [4, 10]}}, "in_r²SCAN+rVV10": {"geometry": {"about": "A bond here is a distance within 0.4 Å of the sum of two covalent radii, or 0.3 Å with H.", "binding": "Its S is bonded to 1 Mo of the surface.", "bonds_to_the_surface": {"adsorbate S (which had bonds to 1 C and 1 H) to surface Mo (which had 3 N among its neighbours)": {"ang": [2.5], "bond_index_ICOBI": [0.49]}}, "height_of_its_lowest_S_over_the_outermost_Mo_and_N_ang": 2.42, "its_most_changed_bonds_free_and_adsorbed_ang": {"S–C": [[1.813, 1.823]], "S–H": [[1.342, 1.35]], "C–H": [[1.088, 1.093], [1.087, 1.09], [1.088, 1.089]]}, "angles_free_and_adsorbed_deg": {"at its bonded S": [[97.0], [95.0]]}, "largest_move_in_the_slab_but_for_H_ang": {"N": 0.08}, "shortest_distance_to_its_periodic_images_ang": 9.56}, "parts_of_the_energy_eV": {"straining_the_slab": 0.13, "straining_the_adsorbate": 0.01, "joining_the_two_in_those_shapes": -1.44}, "rVV10's_term_within_the_whole_eV": -0.29, "bader_charges_e": {"net_on_the_adsorbate's_atoms": -0.04, "at_its_closest_bonds_before_and_after": {"adsorbate S (which had bonds to 1 C and 1 H)": [0.02, -0.03], "surface Mo (which had 3 N among its neighbours)": [0.94, 0.96]}}, "dipole_of_the_free_adsorbate_debye": 1.59, "work_function_clean_and_covered_eV": [3.79, 3.4], "d_band_centre_of_the_clean_site_from_the_fermi_level_eV": {"Mo": -0.35}, "vibrations": {"about": "Harmonic and unscaled. The slab is fixed but for atoms bonded to the adsorbate (unless 6.5 or more times as heavy as their partner), so some modes are partly the slab's. The zero-point change is with all of it fixed. The adsorbed list has only modes with over 12% of their kinetic energy on the adsorbate. Modes against the surface are rough, and those under 100 cm⁻¹ aren't listed.", "free_per_cm": [3139, 3135, 3045, 2685, 1483, 1469, 1348, 1098, 976, 801, 710, 241], "adsorbed_per_cm": [3132, 3100, 2999, 2576, 1461, 1439, 1319, 1076, 957, 804, 673, 530, 271, 225, 207, 178, 162, 127], "change_of_zero_point_energy_on_adsorption_eV": 0.04}, "other_relaxed_structures": [{"binding": "Its S is bonded to 1 Mo of the surface.", "closest_bonds": ["adsorbate S (which had bonds to 1 C and 1 H) to surface Mo (which had 2 N among its neighbours), 2.52 Å"], "energy_from_the_same_zero_eV": -1.24}, {"binding": "Its S is bonded to 2 Mo of the surface.", "closest_bonds": ["adsorbate S (which had bonds to 1 C and 1 H) to surface Mo (which had 3 N among its neighbours), 2.52 Å", "adsorbate S (which had bonds to 1 C and 1 H) to surface Mo (which had 2 N among its neighbours), 2.55 Å"], "energy_from_the_same_zero_eV": -1.2}], "structure": {"about": "In Å, from the slab's nearest atom, with z along the outward normal.", "cell_ang": [[12.014, 0.0, 0.0], [0.0, 12.014, 0.0], [0.0, 0.0, 27.0]], "adsorbate": ["C 0.25 -1.60 3.17", "S 0.03 0.08 2.50", "H 0.09 -1.60 4.25", "H -0.45 -2.29 2.69", "H 1.27 -1.89 2.94", "H -1.25 0.20 2.89"], "nearest_atoms_of_the_slab": ["Mo 0.00 0.00 0.00", "N -1.52 -1.52 0.17", "Mo 0.00 -3.01 -0.16", "N 1.54 1.53 0.16", "Mo -3.02 0.00 -0.16", "Mo 3.01 -2.99 -0.07", "N 1.51 -4.50 0.24", "Mo -3.03 -3.03 -0.06", "Mo 0.01 3.01 -0.15", "Mo 3.01 0.01 -0.15"]}}, "as_the_other_functionals_relaxed_it": {"rev-vdW-DF2": {"lattice_longer_by_percent": 0.3, "bond_from_its_S_to_Mo_ang": 2.51}, "vdW-DF2": {"lattice_longer_by_percent": 2.9, "bond_from_its_S_to_Mo_ang": 2.61}, "RPBE": {"lattice_longer_by_percent": 1.0, "bond_from_its_S_to_Mo_ang": 2.56}}, "orbital_levels_from_the_vacuum_eV": {"about": "An empty level within 1.2 eV of the vacuum is left out.", "r²SCAN+rVV10": {"free_adsorbate": {"highest_filled": -5.79}}}, "runs_below": "They are those on the slab with its adsorbate, and any that ran out of memory. The references' had like inputs, and are left out with their warnings. The first steps were stopped after six on purpose, which the DFT code can call a failure.", "run_times": ["relaxations with a learned potential, and not DFT (102 atoms): 22 s on one shared H100.", "search for poses with the learned potential PET-MAD-S 1.6.0 and D3 (102 atoms): 976 s on 16 vCPUs (AMD EPYC).", "r²SCAN+rVV10 first steps from several poses in the DFT code, 4 runs (102 atoms): 994 to 2,829 s each on 8 vCPUs (AMD EPYC, Intel Xeon).", "r²SCAN+rVV10 relaxation, 5 runs (102 atoms): 115 to 2,646 s each on 8 vCPUs (AMD EPYC, Intel Xeon).", "r²SCAN+rVV10 forces at displaced structures, for vibrations, in the DFT code (102 atoms): 5,788 s on 8 vCPUs (AMD EPYC).", "r²SCAN+rVV10 single point, 4 runs (102 atoms): 290 to 580 s each on 16 vCPUs (AMD EPYC, Intel Xeon).", "rev-vdW-DF2 relaxation, 2 runs (102 atoms): 787 to 798 s each on 8 vCPUs (AMD EPYC).", "rev-vdW-DF2 single point, 2 runs (102 atoms): 99 to 149 s each on 16 vCPUs (AMD EPYC, Intel Xeon).", "vdW-DF2 relaxation, 2 runs (102 atoms): 620 to 702 s each on 8 vCPUs (AMD EPYC).", "vdW-DF2 single point, 2 runs (102 atoms): 380 to 439 s each on 16 vCPUs (Intel Xeon).", "RPBE relaxation, 2 runs (102 atoms): 493 to 1,120 s each on 8 vCPUs (Intel Xeon).", "RPBE single point, 2 runs (102 atoms): 99 to 112 s each on 16 vCPUs (AMD EPYC)."]}